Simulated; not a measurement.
{"material": "amorphous Zr₁O₁.₂₂N₀.₅₂ on 4H-SiC", "family": "amorphous insulators on GaN and silicon carbide", "design": {"channel": "4H-SiC", "host": "Zr", "guest": "Zr", "share": 0.3, "nitrogen": 0.3}, "what": "one cell of amorphous Zr₁O₁.₂₂N₀.₅₂", "formula": "Zr38N20O46", "method": "Quenched from the melt with the learned potential PET-MAD, which also gave the vibrations, and relaxed with its cell in r²SCAN (our DFT code). The gap with vibrations is from one snapshot, so its difference from the gap at rest is noisy. A gap is at Γ. It passes over one filled level for every 20 anions, and up to as many empty ones that are spread over fewer than ten atoms. The optical permittivity is from r²SCAN in VASP.", "check_against_measurements": {"summary": "Barriers for holes were compared with 18 photoemission values from three groups, mostly of simple oxides on GaN. A change of insulator within one group's values was 0.63 eV off, against 1.03 eV for predicting no change, but among the metal oxides alone it was hardly better than predicting no change. Barriers for electrons failed the same check (1.6 eV off, no better than no change), and oxynitrides, the interface's own dipole and the other properties are unchecked.", "properties": {"barrier for holes": {"bar": "missed, with an error in a change of 0.63 eV, where 0.5 was allowed and predicting no change gives 1.03", "least_change_taken_as_resolved": "0.65 eV"}}, "failed": {"barrier for electrons": "an error in a change of 1.63 eV, against a bar of 0.50 and 1.60 for predicting no change"}}, "known_limit": "Against 12 measured cases on GaN and SiC, ten of this method's conduction edges were within about 0.8 eV, as often high as low. MgO's was about 3 eV too low, and that of an oxide of Al and Ti 1.5 eV too high. So a change in the barrier for electrons between insulators was no better than predicting none.", "caveats": ["By our own rule, a cell is partly crystallised if its cations' strongest Bragg peak is over half a perfect crystal's. Glassy ones have 0.15 to 0.4 of it, and some lie between.", "The hybrid's gaps of these glasses can miss those of real films by about 2 eV either way. Silica's is 9.9 eV against a measured 8.9 (Afanas'ev and Stesmans, 2000), and MgO's barriers on GaN are 2.3 eV for holes and 0.1 for electrons, against a measured 1.2 and 2.8 (Supardan and colleagues, 2019)."], "quench_ps": 14.1, "partly_crystallised": false, "density_g_cm3": 5.516, "optical_permittivity_zz": 5.671, "gap_ev": {"r2scan": 3.004, "hse06": 3.797, "dielectric_dependent_pbe0": 3.962, "dielectric_dependent_pbe0_with_vibrations": 3.857}, "cations": {"Zr": {"anions_around": 6.316, "median_bond_angstrom": 2.15}}, "largest_force_left_ev_angstrom": 0.067, "structure_from_learned_potential": {"lattice_angstrom": [[11.05, 0.0, 0.0], [0.0, 11.05, 0.0], [0.0, 0.0, 11.05]], "sites_fractional": [["O", 0.878, 0.3122, 0.3053], ["O", 0.11, 0.1605, 0.3272], ["O", 0.9869, 0.8495, 0.8978], ["O", 0.714, 0.4434, 0.7901], ["N", 0.2264, 0.2859, 0.0002], ["O", 0.7811, 0.8099, 0.4455], ["Zr", 0.5799, 0.511, 0.2677], ["Zr", 0.0112, 0.5854, 0.6593], ["Zr", 0.6015, 0.2188, 0.0907], ["O", 0.9797, 0.5649, 0.8445], ["Zr", 0.3146, 0.6829, 0.0598], ["O", 0.4802, 0.6313, 0.9563], ["N", 0.0488, 0.9473, 0.6398], ["Zr", 0.0637, 0.4385, 0.9597], ["Zr", 0.8353, 0.2633, 0.8873], ["O", 0.3174, 0.4108, 0.4843], ["Zr", 0.1047, 0.1538, 0.9526], ["O", 0.7549, 0.9322, 0.8581], ["N", 0.6641, 0.5693, 0.1177], ["O", 0.7651, 0.5211, 0.3364], ["Zr", 0.263, 0.2595, 0.3841], ["Zr", 0.4177, 0.5573, 0.5336], ["Zr", 0.4504, 0.0438, 0.3122], ["O", 0.1557, 0.9302, 0.4112], ["N", 0.0064, 0.3099, 0.8252], ["N", 0.039, 0.0345, 0.098], ["Zr", 0.0462, 0.0658, 0.4954], ["O", 0.5109, 0.9864, 0.6868], ["O", 0.5827, 0.5066, 0.6028], ["N", 0.2124, 0.7564, 0.1976], ["Zr", 0.8314, 0.4427, 0.1697], ["O", 0.1901, 0.1767, 0.5497], ["O", 0.5427, 0.0546, 0.157], ["N", 0.7038, 0.2906, 0.521], ["Zr", 0.1684, 0.8715, 0.8205], ["N", 0.4837, 0.1296, 0.9414], ["Zr", 0.318, 0.5592, 0.8244], ["N", 0.2297, 0.5278, 0.9996], ["O", 0.7291, 0.1286, 0.9795], ["Zr", 0.4462, 0.8213, 0.7566], ["N", 0.4535, 0.4306, 0.8128], ["N", 0.7975, 0.8225, 0.0752], ["O", 0.7295, 0.3593, 0.0139], ["Zr", 0.8804, 0.6954, 0.9396], ["Zr", 0.7923, 0.9067, 0.2691], ["Zr", 0.8621, 0.3851, 0.4753], ["Zr", 0.8638, 0.9877, 0.0086], ["N", 0.8399, 0.5549, 0.5675], ["O", 0.6024, 0.7587, 0.6409], ["O", 0.2378, 0.1871, 0.7697], ["Zr", 0.4001, 0.9787, 0.0295], ["O", 0.6355, 0.3358, 0.2297], ["Zr", 0.3771, 0.2675, 0.8753], ["Zr", 0.7557, 0.1159, 0.4961], ["N", 0.2939, 0.909, 0.6778], ["N", 0.0414, 0.683, 0.4953], ["O", 0.9287, 0.5532, 0.0585], ["O", 0.3073, 0.9986, 0.2005], ["O", 0.3816, 0.2415, 0.2485], ["O", 0.707, 0.6549, 0.8906], ["O", 0.388, 0.6574, 0.6836], ["O", 0.4471, 0.8145, 0.1258], ["Zr", 0.3751, 0.7274, 0.3087], ["Zr", 0.7158, 0.6141, 0.6904], ["O", 0.8095, 0.0669, 0.1765], ["N", 0.277, 0.6642, 0.4533], ["O", 0.4657, 0.2159, 0.7005], ["Zr", 0.6011, 0.8137, 0.4609], ["O", 0.4806, 0.3566, 0.0372], ["Zr", 0.8915, 0.6662, 0.3947], ["Zr", 0.598, 0.4894, 0.9415], ["O", 0.8652, 0.733, 0.7276], ["Zr", 0.8879, 0.9157, 0.7275], ["O", 0.7608, 0.008, 0.6349], ["O", 0.7064, 0.2083, 0.7649], ["O", 0.6369, 0.0115, 0.395], ["O", 0.9545, 0.8197, 0.2783], ["Zr", 0.9632, 0.174, 0.2127], ["O", 0.5292, 0.8903, 0.9148], ["N", 0.4023, 0.5621, 0.2013], ["Zr", 0.1413, 0.5315, 0.4023], ["N", 0.304, 0.771, 0.8913], ["Zr", 0.6195, 0.7495, 0.0704], ["O", 0.195, 0.3973, 0.2744], ["O", 0.1844, 0.4593, 0.7486], ["O", 0.9391, 0.0878, 0.8621], ["O", 0.6412, 0.8025, 0.2565], ["O", 0.9884, 0.5377, 0.3012], ["Zr", 0.6038, 0.3371, 0.6729], ["Zr", 0.108, 0.305, 0.6718], ["Zr", 0.1771, 0.802, 0.5481], ["Zr", 0.315, 0.3975, 0.1325], ["O", 0.3941, 0.1329, 0.4624], ["Zr", 0.348, 0.0884, 0.6381], ["O", 0.9413, 0.2132, 0.5576], ["O", 0.8932, 0.0473, 0.3873], ["N", 0.0559, 0.4322, 0.5391], ["O", 0.2346, 0.0095, 0.9379], ["O", 0.4338, 0.8823, 0.4015], ["Zr", 0.1274, 0.9108, 0.2283], ["O", 0.1383, 0.7145, 0.7143], ["Zr", 0.6198, 0.0511, 0.8229], ["N", 0.9634, 0.2931, 0.064], ["N", 0.5259, 0.6456, 0.4076]]}, "structure_after_r2scan": {"lattice_angstrom": [[10.961, 0.084, -0.205], [0.084, 10.983, -0.014], [-0.205, -0.014, 11.213]], "sites_fractional": [["O", 0.8817, 0.3187, 0.3028], ["O", 0.1101, 0.1542, 0.3274], ["O", 0.9918, 0.8492, 0.8974], ["O", 0.7152, 0.434, 0.7943], ["N", 0.2239, 0.2854, 0.0043], ["O", 0.7848, 0.8158, 0.4449], ["Zr", 0.5858, 0.5124, 0.2676], ["Zr", 0.0135, 0.5784, 0.6587], ["Zr", 0.6063, 0.2193, 0.0914], ["O", 0.9837, 0.5679, 0.8421], ["Zr", 0.3196, 0.6787, 0.056], ["O", 0.4917, 0.6392, 0.963], ["N", 0.0463, 0.9411, 0.6353], ["Zr", 0.0651, 0.438, 0.9585], ["Zr", 0.8298, 0.2683, 0.8858], ["O", 0.3159, 0.4154, 0.481], ["Zr", 0.1043, 0.1506, 0.9548], ["O", 0.7546, 0.9318, 0.8554], ["N", 0.6743, 0.5675, 0.1216], ["O", 0.7697, 0.522, 0.3418], ["Zr", 0.258, 0.2589, 0.3889], ["Zr", 0.4203, 0.5614, 0.529], ["Zr", 0.4535, 0.0522, 0.3167], ["O", 0.1592, 0.9234, 0.4138], ["N", 0.0011, 0.3107, 0.8261], ["N", 0.0396, 0.0368, 0.0983], ["Zr", 0.0466, 0.0573, 0.4914], ["O", 0.5084, 0.9833, 0.6909], ["O", 0.5818, 0.5054, 0.6078], ["N", 0.214, 0.7606, 0.1847], ["Zr", 0.8447, 0.4554, 0.1693], ["O", 0.1869, 0.1737, 0.5505], ["O", 0.5411, 0.0598, 0.1608], ["N", 0.6985, 0.2924, 0.5221], ["Zr", 0.1702, 0.8692, 0.8209], ["N", 0.4832, 0.1344, 0.9443], ["Zr", 0.3031, 0.5639, 0.814], ["N", 0.2368, 0.5242, 0.9896], ["O", 0.7293, 0.13, 0.975], ["Zr", 0.4493, 0.8181, 0.7589], ["N", 0.4505, 0.4355, 0.8143], ["N", 0.8009, 0.825, 0.0731], ["O", 0.7268, 0.3584, 0.0178], ["Zr", 0.8843, 0.6981, 0.9345], ["Zr", 0.793, 0.9125, 0.2689], ["Zr", 0.8524, 0.3883, 0.4726], ["Zr", 0.864, 0.988, 0.0076], ["N", 0.8384, 0.5535, 0.5711], ["O", 0.6012, 0.7556, 0.6391], ["O", 0.2322, 0.1845, 0.7725], ["Zr", 0.4045, 0.9836, 0.0364], ["O", 0.6232, 0.3341, 0.2346], ["Zr", 0.373, 0.2745, 0.8784], ["Zr", 0.7574, 0.1162, 0.5009], ["N", 0.293, 0.9072, 0.6817], ["N", 0.0435, 0.6764, 0.4992], ["O", 0.9384, 0.5558, 0.0533], ["O", 0.3093, 0.9986, 0.2046], ["O", 0.3768, 0.2393, 0.2576], ["O", 0.7102, 0.6495, 0.8878], ["O", 0.3848, 0.6582, 0.6776], ["O", 0.4494, 0.8162, 0.1238], ["Zr", 0.3727, 0.7315, 0.3052], ["Zr", 0.7169, 0.6112, 0.6938], ["O", 0.8082, 0.0728, 0.1722], ["N", 0.2755, 0.6658, 0.4434], ["O", 0.4623, 0.2151, 0.7081], ["Zr", 0.6046, 0.8158, 0.4627], ["O", 0.4772, 0.3568, 0.0377], ["Zr", 0.8922, 0.6723, 0.3953], ["Zr", 0.5969, 0.4894, 0.9424], ["O", 0.8631, 0.7352, 0.7292], ["Zr", 0.8871, 0.9186, 0.7278], ["O", 0.7542, 0.9979, 0.6286], ["O", 0.7076, 0.2007, 0.7593], ["O", 0.6372, 0.0152, 0.3929], ["O", 0.9551, 0.824, 0.2841], ["Zr", 0.9619, 0.1792, 0.2093], ["O", 0.528, 0.8944, 0.9182], ["N", 0.4033, 0.5615, 0.2004], ["Zr", 0.1397, 0.5283, 0.402], ["N", 0.3059, 0.7626, 0.8859], ["Zr", 0.6238, 0.7488, 0.0726], ["O", 0.191, 0.3961, 0.272], ["O", 0.1764, 0.4544, 0.7387], ["O", 0.9394, 0.0865, 0.862], ["O", 0.6478, 0.8016, 0.2547], ["O", 0.9885, 0.5489, 0.2922], ["Zr", 0.6009, 0.3337, 0.6748], ["Zr", 0.0939, 0.2936, 0.6703], ["Zr", 0.1815, 0.7967, 0.5515], ["Zr", 0.3167, 0.3923, 0.1384], ["O", 0.3914, 0.1319, 0.4686], ["Zr", 0.3455, 0.0883, 0.6418], ["O", 0.9393, 0.206, 0.5626], ["O", 0.8886, 0.0507, 0.3869], ["N", 0.051, 0.4244, 0.5324], ["O", 0.2348, 0.0055, 0.9422], ["O", 0.4377, 0.8845, 0.3987], ["Zr", 0.1319, 0.9153, 0.227], ["O", 0.1432, 0.7067, 0.7156], ["Zr", 0.6148, 0.0528, 0.8281], ["N", 0.9635, 0.2972, 0.0636], ["N", 0.5284, 0.6475, 0.4063]]}, "run_times": ["r²SCAN and HSE06 on the channel's crystal in our DFT code (8 atoms): 8 s on 16 vCPUs (Intel Xeon).", "melt, quench and vibrations of the glass with PET-MAD, 6 runs (104 atoms): 971 to 1,063 s each on 4 vCPUs (Intel Xeon).", "r²SCAN relaxation of the glass in our DFT code, 6 runs (104 atoms): 170 to 737 s each on 16 vCPUs (AMD EPYC, Intel Xeon).", "levels of the glass in our DFT code, once with HSE06 and twice with dielectric-dependent PBE0, 6 runs (104 atoms): 196 to 288 s each on 16 vCPUs (AMD EPYC).", "melt and quench of the insulator on the channel with PET-MAD, 10 runs (277 atoms): 1,264 to 1,665 s each on 16 vCPUs (AMD EPYC).", "r²SCAN relaxation of the stack in our DFT code, 10 runs (373 atoms): 171 to 679 s each on 16 vCPUs (AMD EPYC, Intel Xeon)."]}